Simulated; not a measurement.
{"formula": "LaIBrF", "space_group": "R3m", "property": "one free layer's structure and bands, and the energy to peel it off the crystal", "method": {"name": "r²SCAN+rVV10, with HSE06 for the gap that is marked so", "program": "dft", "known_error": "In our tests its exfoliation energies lay within the wide scatter of measurements for three crystals and 35% under the one measurement for a fourth, the gaps of 11 monolayers were on average a fifth narrower than tunnelling spectra give on a substrate (which itself narrows them), and the ionisation energies of three dichalcogenides were within 0.15 eV of the usual values on a substrate, so that with the narrow gaps their affinities came out 0.4 to 0.6 eV too large, while wide-gap BN's ionisation energy was 1.5 eV too small. Those tests were all without HSE06."}, "notes": ["The layer is polar, so its ionisation energies and affinities are for its lower face and then its upper one, by the heights in its structure.", "The layer's other figures leave out spin–orbit coupling.", "The shortest contact between the crystal's layers is I–Br.", "The layer was relaxed with about 14 Å of vacuum between its images, keeping its symmetry, and wasn't tested for distortions or unstable vibrations. Its cell is converged to about 0.3% by its stress, with any steps made between relaxations in fixed cells.", "The space group and the ground state are the bulk crystal's, as are the sizes of the errors in the later notes, though their warnings about the method hold for the layer too.", "The remaining notes are on the crystal's structure and ground state.", "The gap of a halide in r²SCAN+rVV10 is typically 25 to 35% too narrow, by our tests.", "With spin–orbit coupling a gap in r²SCAN+rVV10 is usually too narrow, so it needn't be nearer the real one than the gap without."], "caution": "Some of these results are doubtful; see the notes after them.", "structure": {"free_layer": {"layer_group_in_its_standard_setting": "p3m1", "cell": {"a": 4.243, "b": 4.243, "gamma": 120.0}, "columns": ["element", "x", "y", "height_Å"], "atoms": [["La", 0.0, 0.0, -0.158], ["I", 0.3333, 0.6667, 2.094], ["Br", 0.3333, 0.6667, -2.094], ["F", 0.6667, 0.3333, -0.163]], "relaxed_in": "r²SCAN+rVV10"}, "bulk_crystal": {"cell": {"a": 4.243, "c": 22.305}, "sites": [["La", "3a", 0, 0, 0], ["I", "3a", 0, 0, 0.4342], ["Br", "3a", 0, 0, 0.2466], ["F", "3a", 0, 0, 0.6663]], "relaxed_in": "r²SCAN+rVV10", "starting_structure": "a calculated one from the Alexandria database"}}, "values": {"exfoliation_energy_meV_per_Å2": 12.2, "exfoliation_energy_meV_per_atom": 48, "layer_band_gap_eV": 3.29, "layer_gap_is_direct": true, "layer_valence_top_at": "Γ", "layer_conduction_bottom_at": "Γ", "layer_band_gap_hse06_eV": 4.05, "layer_band_gap_with_spin_orbit_eV": 2.98, "layer_ionisation_energy_eV": [6.9, 6.87], "layer_electron_affinity_eV": [3.61, 3.58], "layer_step_in_vacuum_level_eV": 0.02, "layer_magnetic_order": "none", "layer_thickness_between_outermost_nuclei_Å": 4.19, "layer_strain_when_freed_percent": 0.0, "layer_spacing_in_the_crystal_Å": 7.43, "shortest_contact_between_layers_Å": 4.07}, "ground_state": {"method": "r²SCAN+rVV10", "program": "dft", "energy_above_hull_meV_per_atom": 3, "magnetic_order": "none"}, "notes_on_the_results": {"notes": ["Where the edges lie is less sure than the gap, since other valleys may come close.", "In HSE06, by the DFT code, at the same positions and without spin–orbit coupling or a dipole correction, the layer's gap is 4.05 eV, direct or nearly so. The crystal's gap in HSE06 is 4.00 eV.", "In the DFT code's r²SCAN+rVV10, with no dipole correction, the layer's gap is 2.98 eV with spin–orbit coupling and 3.29 eV without."]}, "run_times": {"this_property": ["r²SCAN+rVV10 single point, 7 runs (4 atoms): from 4 s to 12 s (both of those: 144 k-points) on 4 vCPUs, summing to 57 s.", "r²SCAN+rVV10 relaxation in a fixed cell, 2 runs (4 atoms, 36 k-points, cell with vacuum, 4 steps): 13 s each on 4 vCPUs (Intel Xeon).", "r²SCAN+rVV10 single point with band energies, 4 runs (4 atoms, 36 k-points, cell with vacuum): from 9 s (bands at 8 k-points) to 18 s (bands at 50 k-points) on 4 vCPUs (Intel Xeon), summing to 55 s.", "HSE06 single point with band energies, 2 runs (4 atoms): 14 s (49 k-points, bands at 3 k-points) and 16 s (25 k-points, bands at 4 k-points, cell with vacuum) on 16 vCPUs (Intel Xeon).", "r²SCAN+rVV10+SOC single point with band energies (4 atoms, 36 k-points, bands at 7 k-points, cell with vacuum): 16 s on 4 vCPUs (Intel Xeon).", "r²SCAN+rVV10+SOC single point with band energies (4 atoms, 36 k-points, with a search for the band edges over many further k-points, cell with vacuum): 4 s on 16 vCPUs (AMD EPYC).", "Together these used 19 vCPU-minutes."]}}